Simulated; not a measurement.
{"series": "Knocking Mo, kicked with one shared ligand, off bare Mo(100), along the normal, after a modification (6 in the cell, or 7.6 per nm²)", "what_changes": "the modifier, and with it the site", "about": "These values are gathered from the members' own records, and the series may have further members that aren't given here. A pair of members is compared in the methods that have both. The methods disagree on it if two put it in opposite orders, each by more than any stated margin, and it's otherwise too close to tell if one is within that margin. Signs are counted likewise. A percentage is null where the mean size is within the margin. Agreement between methods doesn't show that they're right.", "quantities": [{"quantity": "the least kick that takes it off, in eV", "methods_and_checks": ["Molecular dynamics in r²SCAN in VASP, on few k-points, with each threshold found to within 3%. Where surfaces are compared, each has one site, chosen for its few bonds to the host, and beside a foreign atom if any is. It needn't be the easiest site. A group's atoms all get the same velocity, and the threshold for a recoil of just one of them could be quite different. A sample was searched again in other functionals. Three thresholds in r²SCAN were checked against electron-beam damage. A threshold's largest part is the energy to free an atom, which was checked by 24 elements' cohesive energies, without zero-point or spin–orbit terms. In r²SCAN those are a mean of 0.36 eV (6%) off, and the differences between elements 0.51 eV (25%), of which 94% have the right sign. The three thresholds meet the marks that were set beforehand, but those differences miss theirs, of 20%, so a comparison between elemental solids is rough."], "members": [{"member": "added Cl: MoCl from atom 48, with 11 bonds to Cl and Mo", "note": "It probably has to squeeze past another atom. Its own record lists doubts.", "r²SCAN": 8.51}, {"member": "added F: MoF from atom 32, with 9 bonds to Mo", "r²SCAN": 7.41}, {"member": "added N: MoN from atom 50, with 16 bonds to Mo and N", "r²SCAN": 13.9}, {"member": "added S: MoS from atom 49, with 16 bonds to Mo and S", "note": "It probably has to squeeze past another atom.", "r²SCAN": 9.8}]}, {"quantity": "the frozen removal energy, in eV", "methods_and_checks": ["In VASP, on few k-points. The energy to take the kicked atoms far away with every atom frozen, theirs and the slab's, as single points on the r²SCAN structure. The slab and the free atoms are each neutral, and each the lowest that a few starting spins led to. The other methods start from r²SCAN's electronic states, and only rVV10 has long-range dispersion. Nothing relaxes, so it's more than a desorption energy. It can't be measured."], "members": [{"member": "added Cl: MoCl from atom 48, with 11 bonds to Cl and Mo", "note": "Its own record lists doubts.", "r²SCAN": 7.64, "r²SCAN+rVV10": 8.23, "PBEsol": 9.14, "RPBE": 6.8}, {"member": "added F: MoF from atom 32, with 9 bonds to Mo", "r²SCAN": 7.02, "r²SCAN+rVV10": 7.47, "PBEsol": 8.39, "RPBE": 6.4}, {"member": "added N: MoN from atom 50, with 16 bonds to Mo and N", "r²SCAN": 10.39, "r²SCAN+rVV10": 10.9, "PBEsol": 12.0, "RPBE": 9.32}, {"member": "added S: MoS from atom 49, with 16 bonds to Mo and S", "r²SCAN": 9.18, "r²SCAN+rVV10": 9.79, "PBEsol": 11.14, "RPBE": 8.35}], "agreement": {"margin": 0.1, "all methods": {"on_each_member's_sign": {"agree": 4, "disagree": 0}, "on_each_pair's_order": {"agree": 6, "disagree": 0}}, "r²SCAN+rVV10 against r²SCAN": {"on_each_member's_sign": {"agree": 4, "disagree": 0}, "on_each_pair's_order": {"agree": 6, "disagree": 0}, "mean_difference": 0.54, "mean_absolute_difference_as_percent_of_the_mean_size": 6.3, "mean_absolute_difference_in_changes_between_members_as_percent_of_their_mean_size": 4.8}, "PBEsol against r²SCAN": {"on_each_member's_sign": {"agree": 4, "disagree": 0}, "on_each_pair's_order": {"agree": 6, "disagree": 0}, "mean_difference": 1.61, "mean_absolute_difference_as_percent_of_the_mean_size": 18.8, "mean_absolute_difference_in_changes_between_members_as_percent_of_their_mean_size": 16.1}, "RPBE against r²SCAN": {"on_each_member's_sign": {"agree": 4, "disagree": 0}, "on_each_pair's_order": {"agree": 6, "disagree": 0}, "mean_difference": -0.84, "mean_absolute_difference_as_percent_of_the_mean_size": 9.8, "mean_absolute_difference_in_changes_between_members_as_percent_of_their_mean_size": 11.7}}}]}